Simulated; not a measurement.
{"formula": "La3Rh2PdIn3", "space_group": "P-62m", "property": "plasma frequency and Fermi velocity", "method": {"name": "r²SCAN", "program": "The DFT code and BoltzTraP2 26.3.1", "known_error": "In our tests on 28 metals, its plasma frequencies missed the measured ones by 13% in the median and were mostly too high, most of all in the magnets Fe and FeSn, at 1.7 and 2.6 times the measured."}, "notes": ["BoltzTraP2 interpolated the bands from 228 irreducible k-points. The sums over the Fermi surface are at 300 K, without spin–orbit coupling. The plasma frequency is Drude's, unscreened. All electrons are taken to have one mean free path λ, which isn't calculated. Correlations that make electrons heavier are left out."], "values": {"plasma_frequency_eV": 3.25, "rms_fermi_velocity_1e5_m_per_s": 4.21, "resistivity_times_mean_free_path_1e-16_ohm_m2": 21.2, "lowest_plasma_frequency_eV": 2.44, "highest_plasma_frequency_eV": 4.46, "resistivity_times_mean_free_path_along_best_axis_1e-16_ohm_m2": 11.9, "resistivity_times_mean_free_path_along_worst_axis_1e-16_ohm_m2": 34.7}, "structure": {"cell": {"a": 7.673, "c": 4.146}, "sites": [["La", "3f", 0.4176, 0, 0], ["Rh", "2d", "1/3", "2/3", 0.5], ["Pd", "1a", 0, 0, 0], ["In", "3g", 0.7532, 0, 0.5]], "relaxed_in": "r²SCAN", "starting_structure": "a calculated one from the Open Quantum Materials Database"}, "ground_state": {"method": "r²SCAN", "program": "dft", "energy_above_hull_meV_per_atom": 6, "magnetic_order": "none"}, "notes_on_the_results": {"notes": ["The plasma frequency is 2.44 eV in the ab plane and 4.46 along c, with a root mean square of 3.25. On their own k-mesh, these sums have 0.54 states per eV and atom at the Fermi level.", "The resistivity times λ is 34.7 × 10⁻¹⁶ Ω m² in the ab plane and 11.9 along c, with a harmonic mean of 21.2."]}, "run_times": {"this_property": ["r²SCAN single point with band energies (9 atoms, 250 k-points, bands at 42 k-points): 21 s on 4 vCPUs (AMD EPYC).", "r²SCAN single point with band energies, 4 runs (9 atoms, 250 k-points): from 14 s (bands at 108 k-points) to 29 s (bands at 320 k-points) on 16 vCPUs (AMD EPYC), summing to 88 s.", "BoltzTraP2, band interpolation and Boltzmann transport, 3 runs (9 atoms, 7 bands): from 4 s (228 irreducible k-points) to 7 s (42 irreducible k-points) on 4 vCPUs, summing to 16 s.", "Together these used 26 vCPU-minutes."]}}